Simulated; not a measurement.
{"formula": "C19H11N3", "space_group": "P-1", "property": "orbital make-up of the electronic states", "method": {"name": "r²SCAN+rVV10, with Löwdin's projections of the states", "program": "our DFT code", "known_error": "In our tests on 61 crystals, our DFT code and VASP agreed within 0.05 eV on a centre and 1 point on a share nine times in ten, but another choice of orbitals often changes a share by 10 to 60% of itself, and typically moves a centre by 0.1 eV, or by 0.3 for an early metal's d and 0.7 for a metal's p."}, "notes": ["Our DFT code projects the states on free atoms' orbitals, made orthogonal by Löwdin's method, and our own script averages over energy, so counts and shares are approximate.", "A shell's centre is the mean energy of the middle 80% of its filled states, over all its element's atoms, and its marks are the means around their 10% and 90% points. Its count includes its share of the bonds, so a formally empty shell has one too.", "What a shell has below the lowest energy that is counted, as in the 2s bands of N, O and F, is left out, so its count can be short.", "Energies are from the valence-band top, and states are counted down to −12 eV. A shell may have gaps between its marks, so its centre is a mean and needn't be a level. Weight in a distant band can pull a mark far out, and the centre too.", "The shares of the highest filled and the lowest empty state are means over any states that are degenerate with them. Those within 0.3 eV can differ, since a flatter band nearby can outweigh that state.", "The rest of the states lies in shells that aren't named, such as most elements' outer s, or in no orbital, as between the atoms."], "caution": "The crystal's structure or ground state is in some doubt; see the notes after the results.", "values": {"filled_shells": {"C 2p": {"electrons_per_atom": 2.7, "centre_eV": -5.33, "lower_mark_eV": -9.8, "upper_mark_eV": -1.8}, "H 1s": {"electrons_per_atom": 0.7, "centre_eV": -6.19, "lower_mark_eV": -9.9, "upper_mark_eV": -3.4}, "N 2p": {"electrons_per_atom": 3.5, "centre_eV": -4.15, "lower_mark_eV": -5.3, "upper_mark_eV": -3.1}}, "shares_within_0.3_eV_of_the_valence_band_top_percent": {"C 2p": 93, "N 2p": 3, "H 1s": 2, "the rest": 2}, "shares_within_0.3_eV_of_the_conduction_band_bottom_percent": {"C 2p": 89, "N 2p": 7, "H 1s": 1, "the rest": 3}, "shares_of_the_highest_filled_state_percent": {"C 2p": 93, "N 2p": 3, "H 1s": 2, "the rest": 2}, "shares_of_the_lowest_empty_state_percent": {"C 2p": 88, "N 2p": 6, "H 1s": 1, "the rest": 4}}, "structure": {"cell": {"a": 8.77, "b": 9.075, "c": 9.794, "alpha": 83.86, "beta": 62.28, "gamma": 78.16}, "sites": [["C", "2i", 0.0274, 0.2156, 0.4495], ["C", "2i", 0.0238, 0.7764, 0.887], ["C", "2i", 0.058, 0.1382, 0.3256], ["C", "2i", 0.0904, 0.8016, 0.7205], ["C", "2i", 0.1207, 0.6659, 0.5072], ["C", "2i", 0.1599, 0.5092, 0.7083], ["C", "2i", 0.1889, 0.92, 0.1484], ["C", "2i", 0.1928, 0.6549, 0.6218], ["C", "2i", 0.1995, 0.0168, 0.2453], ["C", "2i", 0.1943, 0.574, 0.3835], ["C", "2i", 0.2074, 0.912, 0.676], ["C", "2i", 0.244, 0.3774, 0.6354], ["C", "2i", 0.3234, 0.8022, 0.0753], ["C", "2i", 0.3287, 0.446, 0.3589], ["C", "2i", 0.353, 0.993, 0.2634], ["C", "2i", 0.3514, 0.3576, 0.4726], ["C", "2i", 0.3904, 0.345, 0.9743], ["C", "2i", 0.4739, 0.7792, 0.0963], ["C", "2i", 0.4886, 0.8764, 0.19], ["H", "2i", 0.0676, 0.5089, 0.8299], ["H", "2i", 0.106, 0.1908, 0.5104], ["H", "2i", 0.0729, 0.9323, 0.1323], ["H", "2i", 0.1457, 0.5964, 0.2982], ["H", "2i", 0.2246, 0.2757, 0.7056], ["H", "2i", 0.3097, 0.7247, 0.0065], ["H", "2i", 0.3335, 0.6565, 0.563], ["H", "2i", 0.3668, 0.0677, 0.3346], ["H", "2i", 0.404, 0.4053, 0.2415], ["H", "2i", 0.3938, 0.1395, 0.796], ["H", "2i", 0.4423, 0.2514, 0.4383], ["N", "2i", 0.03, 0.2387, 0.9813], ["N", "2i", 0.3003, 0.9982, 0.6383], ["N", "2i", 0.2815, 0.4477, 0.0311]], "relaxed_in": "r²SCAN+rVV10", "starting_structure": "a measured one from the Crystallography Open Database"}, "ground_state": {"method": "r²SCAN+rVV10", "program": "our DFT code", "energy_above_hull_meV_per_atom": 328, "magnetic_order": "none"}, "notes_on_the_results": {"notes": ["The remaining notes are on the crystal's structure and ground state.", "Its volume ends 7% smaller than in the measured structure from which it began. The calculation leaves out thermal and zero-point expansion.", "In our tests on crystals of molecules, so narrow a gap in r²SCAN+rVV10 was typically 25 to 40% narrower than HSE06's, which may itself be too narrow."]}, "run_times": {"this_property": ["Our DFT code, r²SCAN+rVV10 single point with density of states (66 atoms, 36 k-points, 7×7×7 k-mesh for the density of states): 7.6 min on 16 vCPUs (Intel Xeon)."]}}